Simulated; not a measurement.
{"formula": "YNiSi2", "space_group": "Cmcm", "property": "relaxed structure and formation energy", "method": {"name": "r²SCAN", "program": "dft", "known_error": "On alloys and other crystals with few anions or none in our tests, it missed measured formation enthalpies by 0.05 eV per atom and volumes by 1.5% on average. Its competing phases and elements may have used any of our builds. Put on one zero, their energies agreed within 0.13 meV per atom in nine of ten, but about one magnetic run in fifty ended in another state."}, "notes": ["A learned potential took the relaxation's first steps, and DFT finished it. No distortion of lower symmetry was looked for, except any that an order of spins or orbitals brings, so the crystal may be unstable against one.", "The hull is built from a list of measured and predicted phases of these elements, in the same method. Most of those were relaxed by a learned potential and then loosely by DFT, which in a few left the potential's cell as it was.", "In our tests the cohesive energies of 22 transition metals missed by 0.4 eV per atom on average, and a compound carries its elements' errors in proportion.", "The states at the Fermi level are averaged over about 0.1 eV.", "A label such as Si1 counts that element's sites, in the structure's order.", "The formation energy is relative to hcp Y (ferromagnetic in r²SCAN, unlike the real metal; the moments lower that metal by about 40 meV per Y atom), ferromagnetic fcc Ni and diamond Si.", "Our list of phases has no other structure of this formula, so none was compared.", "The relaxed crystal is itself among the listed phases, one from the Materials Project."], "values": {"formation_energy_eV_per_atom": -0.873, "energy_above_hull_meV_per_atom": 0, "cohesive_energy_eV_per_atom": 5.4, "band_gap_eV": 0.0, "states_at_fermi_level_per_eV_per_atom": 0.34, "unenhanced_sommerfeld_coefficient_mJ_per_K2_per_mol_of_atoms": 0.8, "density_g_per_cm3": 5.24, "volume_Å3_per_atom": 16.14, "magnetic_order": "none", "dimensions_of_bonding": 3, "is_polar": false, "nearest_neighbours_Å": {"Ni–Si": 2.25, "Y–Si": 3.01}, "neighbours": {"Y": "10 Si (4 at 3.01, 4 at 3.08 and 2 at 3.12 Å) and 4 Ni at 3.05 Å", "Ni": "5 Si (1 at 2.25, 2 at 2.30 and 2 at 2.32 Å) and 4 Y at 3.05 Å", "Si1": "1 Ni at 2.25 Å, 2 Si at 2.38 Å and 6 Y (4 at 3.01 and 2 at 3.12 Å)", "Si2": "4 Ni (2 at 2.30 and 2 at 2.32 Å), 4 Si at 2.81 Å and 4 Y at 3.08 Å"}, "shortest_distances_of_other_pairs_Å": {"Ni–Ni": 3.66, "Y–Y": 3.96}, "lowest_mixture_of_other_formulas": [{"formula": "Y2Ni3Si5", "space_group": "Ibam", "share_of_atoms": 0.625, "formation_energy_eV_per_atom": -0.807, "structure_is_from": "the Materials Project"}, {"formula": "Y2NiSi3", "space_group": "P6/mmm", "share_of_atoms": 0.375, "formation_energy_eV_per_atom": -0.901, "structure_is_by_analogy": true}], "energy_above_that_mixture_meV_per_atom": -30}, "structure": {"cell": {"a": 3.988, "b": 16.358, "c": 3.958}, "sites": [["Y", "4c", 0, 0.1061, 0.25], ["Ni", "4c", 0, 0.3219, 0.25], ["Si", "4c", 0, 0.4597, 0.25], ["Si", "4c", 0, 0.7498, 0.25]], "relaxed_in": "r²SCAN", "before_relaxation": {"source": "a calculated one from the Materials Project", "space_group": "Cmcm", "cell": {"a": 3.998, "b": 16.369, "c": 3.942}, "sites": [["Y", "4c", 0, 0.106, 0.25], ["Ni", "4c", 0, 0.3219, 0.25], ["Si", "4c", 0, 0.4594, 0.25], ["Si", "4c", 0, 0.7501, 0.25]]}}, "notes_on_the_results": {"notes": ["No lower state came from starting with parallel or opposed spins."]}, "run_times": {"relaxation_and_ground_state": ["r²SCAN single point, 13 runs: from 5 s (8 atoms, 384 k-points, light settings) to 30 s (16 atoms, 168 k-points, spin-polarised, light settings) on 4 vCPUs, summing to 2.5 min.", "r²SCAN single point (16 atoms, 192 k-points, spin-polarised, light settings): 22 s on 16 vCPUs (AMD EPYC).", "r²SCAN relaxation, 2 runs (8 atoms): 12 s (720 k-points, 4 steps) and 14 s (320 k-points, 5 steps) on 16 vCPUs (AMD EPYC).", "r²SCAN single point with band energies (8 atoms, 360 k-points, bands at 286 k-points): 9 s on 16 vCPUs (AMD EPYC).", "Together these used 25 vCPU-minutes."]}}